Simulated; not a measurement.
{"formula": "PuTe", "space_group": "Fm-3m", "property": "magnetic ground state among collinear orders", "method": {"name": "r²SCAN+rVV10", "program": "dft", "known_error": "On compounds of Ce, Yb and the actinides in our tests, it told rightly whether a magnet has a net moment or is an antiferromagnet in 29 of 41, and gave moments to 30 of 43 that have no magnetic order."}, "notes": ["The moments are spins alone, and a site's is that within a sphere whose radius is about 0.4 of its atom's shortest bond.", "The values with spin–orbit coupling rest on a further run, with no atom moved and the spins started along c. All the others leave it out.", "A partly filled 5f shell has several states in r²SCAN, and a calculation can end in one that is up to 0.1 eV per atom above the lowest, with another gap and another ranking of the magnetic orders. In our tests, r²SCAN's volumes for metals with moments on plutonium ran from 6% too small to 10% too large.", "The moments on plutonium are the spins alone, without the orbital moment, which opposes the spin and is usually as large or larger. The real moments on plutonium, and their order, may be quite different, and in many such metals they vanish. With five 5f electrons plutonium's real moment is about 1 μB at most, and with six it is zero, so a larger spin here doesn't mean a larger real moment.", "DFT can miss strong correlation in the 5f bands of plutonium, so the real states at the Fermi level may be quite different.", "r²SCAN+rVV10 can give a metal moments that are too large, or that the real one lacks, and can choose the wrong order."], "caution": "Some of these results are doubtful; see the notes after them.", "structure": {"cell": {"a": 6.293}, "sites": [["Pu", "4a", 0, 0, 0], ["Te", "4b", 0.5, 0.5, 0.5]], "relaxed_in": "r²SCAN+rVV10", "starting_structure": "a measured one from the Crystallography Open Database"}, "values": {"magnetic_order": "antiferromagnetic", "kind_of_order_is_decided_in_this_method": true, "net_moment_μB_per_formula_unit": 0.0, "site_moments_μB": {"Pu": [5.29, -5.29]}, "with_spin_orbit": {"sizes_of_spin_moments_μB": {"Pu": 5.07}}, "without_it_on_the_same_k_points": {"sizes_of_spin_moments_μB": {"Pu": 5.29}}, "list_of_orders": [{"order": "the ground state's order (spins opposed in none of the Pu–Pu pairs at 4.38 Å, all at 4.51 Å and all at 6.29 Å)", "energy_meV_per_magnetic_atom": -83}, {"order": "spins opposed in 2/3 of the Pu–Pu pairs at 4.38 Å, 1/3 at 4.51 Å and all at 6.29 Å", "energy_meV_per_magnetic_atom": -63}, {"order": "spins opposed in 2/3 of the Pu–Pu pairs at 4.38 Å, 2/3 at 4.51 Å and none at 6.29 Å", "energy_meV_per_magnetic_atom": -25}, {"order": "parallel spins", "energy_meV_per_magnetic_atom": 0}]}, "measured": ["Measurements find no magnetic order (quoted by Suzuki and Oppeneer, arXiv:0909.2163, 2009)."], "ground_state": {"method": "r²SCAN+rVV10", "program": "dft", "energy_above_hull_meV_per_atom": 0}, "notes_on_the_results": {"notes": ["By their coarse meshes of k-points, the list's energies can be several meV off.", "Its volume ends 7% larger than in the measured structure from which it began, which is beyond the usual error.", "Spins are opposed in half of the Pu–Pu pairs at 4.45 Å and in all at 6.29 Å. The spins form alternating (111) layers, 3.6 Å apart. The pairs that Te bridges at over 140° are Pu–Te–Pu at 6.29 Å (180°), all opposed.", "This is the lowest state found from 16 collinear starts. The list's distances and energies, per Pu, are from rougher runs with fewer k-points, on one structure close to the final one. With the two compared states relaxed and with the full k-points, this state lies 22 meV per Pu below parallel spins.", "Parallel spins weren't found with it split alike, so the difference between the two isn't a coupling of spins alone.", "A distortion to a lower symmetry strains the crystal by up to 2.8%, which is averaged out in the structure that is given."]}}